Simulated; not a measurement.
{"formula": "KCuZrS3", "space_group": "Cmcm", "property": "elastic stiffness", "method": {"name": "r²SCAN, from the stresses under strains of about 1% with the atoms relaxed, at 0 K", "program": "dft", "known_error": "In our tests of r²SCAN on semiconductors and insulators without moments, the bulk modulus was typically 6% from the measured one (167 crystals), and the shear modulus 4%, mostly too high (57)."}, "notes": ["The constants are the independent ones, in Voigt's notation, with x along a and y in the plane of a and b.", "The first three moduli are a polycrystal's, as Hill's means of Reuss's and Voigt's bounds, and they give the sound speeds and the Debye temperature. The hydrostatic bulk modulus is a single crystal's, in the limit of zero pressure. The minimum conductivity is Cahill's estimate of what vibrations alone would carry in the same solid fully disordered, at high temperature, and isn't the crystal's.", "An elastically stable crystal can still have unstable vibrations.", "The remaining notes are on the crystal's structure and ground state.", "r²SCAN puts Cu's and Ag's filled d levels too high, so such a compound's gap is typically 0.6 to 1.1 eV too narrow, and can close."], "caution": "Some of these results are doubtful; see the notes after them.", "structure": {"cell": {"a": 3.753, "b": 14.108, "c": 9.807}, "sites": [["K", "4c", 0, 0.2557, 0.25], ["Cu", "4c", 0, 0.5342, 0.25], ["Zr", "4a", 0, 0, 0], ["S", "4c", 0, 0.9368, 0.25], ["S", "8f", 0, 0.379, 0.5544]], "relaxed_in": "r²SCAN", "starting_structure": "a calculated one from the Materials Project"}, "values": {"bulk_modulus_GPa": 43.7, "shear_modulus_GPa": 27.6, "young_modulus_GPa": 68.4, "poisson_ratio": 0.24, "elastically_stable": true, "elastic_constants_GPa": {"C11": 125, "C12": 19.2, "C13": 18.0, "C22": 51.1, "C23": 16.8, "C33": 149, "C44": 10.7, "C55": 37.4, "C66": 23.5}, "density_g_per_cm3": 3.71, "hydrostatic_bulk_modulus_GPa": 39.3, "bulk_modulus_bounds_GPa": [39.3, 48.2], "shear_modulus_bounds_GPa": [22.8, 32.4], "universal_anisotropy_index": 2.4, "bulk_over_shear_modulus": 1.58, "young_moduli_along_x_y_z_GPa": [117, 46.8, 143], "linear_compressibilities_along_x_y_z_per_TPa": [4.86, 16.3, 4.27], "longitudinal_sound_speed_km_per_s": 4.66, "transverse_sound_speed_km_per_s": 2.73, "mean_sound_speed_km_per_s": 3.02, "debye_temperature_K": 323, "minimum_lattice_thermal_conductivity_W_per_m_K": 0.72}, "ground_state": {"method": "r²SCAN", "program": "dft", "energy_above_hull_meV_per_atom": 0, "magnetic_order": "none"}, "notes_on_the_results": {"notes": ["The crystal is so anisotropic that its polycrystal's shear modulus, and what follows from that, is only a rough guide."]}, "run_times": {"this_property": ["r²SCAN relaxation in a fixed cell for the elastic constants, 7 runs (12 atoms, 240 k-points): from 13 s (1 step) to 30 s (5 steps) on 16 vCPUs (AMD EPYC), summing to 2.8 min."]}}